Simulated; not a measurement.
{"series": "Loss of NMe3 from Cu(NMe3)Z as a neutral molecule, in the gas", "what_changes": "the ligand Z, which stays", "about": "These values are gathered from the members' own records, and the series may have further members that aren't given here. A pair of members is compared in the methods that have both. The methods disagree on it if two put it in opposite orders, each by more than any stated margin, and it's otherwise too close to tell if one is within that margin. Signs are counted likewise. A percentage is null where the mean size is within the margin. Agreement between methods doesn't show that they're right.", "quantities": [{"quantity": "the reaction's enthalpy at 298 K, in kJ/mol", "methods_and_checks": ["Single points, in Gaussian bases, on PBE0-D3(BJ) structures, with shared vibrational and spin–orbit terms. CCSD(T) is in a triple-zeta basis, with MP2's correction to quadruple zeta. A member may never have been made. The check that follows covers only the members that are marked as within it. On 25 measured binding enthalpies of neutral ligands (mostly CO on transition metals, and amines and ethers on group 13), ωB97M-V is off by a mean of 13 kJ/mol (12%), and misses the marks that were set beforehand."], "members": [{"member": "CuCp(NMe3) (Z = Cp)", "note": "It's within the check. ωB97M-V's reaction energy is 31 kJ/mol below CCSD(T)'s 186 (both electronic), so the main value is unsure.", "ωB97M-V": 145.5, "PBE0-D3(BJ)": 147.2, "r²SCAN-D4": 171.0, "ωB97M(2)": 173.2, "CCSD(T)": 176.9}, {"member": "CuCl(NMe3) (Z = Cl)", "note": "It's within the check. ωB97M-V's reaction energy is 39 kJ/mol below CCSD(T)'s 221 (both electronic), so the main value is unsure.", "ωB97M-V": 173.2, "PBE0-D3(BJ)": 175.7, "r²SCAN-D4": 199.2, "ωB97M(2)": 204.4, "CCSD(T)": 212.7}, {"member": "Cu(acac)(NMe3) (Z = acac, acetylacetonato)", "note": "It's within the check.", "ωB97M-V": 120.2, "PBE0-D3(BJ)": 119.2, "r²SCAN-D4": 134.6, "ωB97M(2)": 136.7, "CCSD(T)": 142.1}, {"member": "Cu(hfac)(NMe3) (Z = hfac, hexafluoroacetylacetonato)", "note": "It's within the check.", "ωB97M-V": 142.8, "PBE0-D3(BJ)": 142.3, "r²SCAN-D4": 159.2, "ωB97M(2)": 161.5, "CCSD(T)": 165.1}, {"member": "Cu(nacnac)(NMe3) (Z = nacnac, N,N'-dimethyl-2,4-pentanediiminato)", "note": "It's within the check.", "ωB97M-V": 78.8, "PBE0-D3(BJ)": 75.1, "r²SCAN-D4": 81.4, "ωB97M(2)": 85.5, "CCSD(T)": 86.6}], "agreement": {"margin": 4.0, "all methods": {"on_each_member's_sign": {"agree": 5, "disagree": 0}, "on_each_pair's_order": {"agree": 9, "disagree": 0, "too_close_to_tell": 1}}, "PBE0-D3(BJ) against ωB97M-V": {"on_each_member's_sign": {"agree": 5, "disagree": 0}, "on_each_pair's_order": {"agree": 9, "disagree": 0, "too_close_to_tell": 1}, "mean_difference": -0.2, "mean_absolute_difference_as_percent_of_the_mean_size": 1.4, "mean_absolute_difference_in_changes_between_members_as_percent_of_their_mean_size": 7.1}, "r²SCAN-D4 against ωB97M-V": {"on_each_member's_sign": {"agree": 5, "disagree": 0}, "on_each_pair's_order": {"agree": 9, "disagree": 0, "too_close_to_tell": 1}, "mean_difference": 17.0, "mean_absolute_difference_as_percent_of_the_mean_size": 12.9, "mean_absolute_difference_in_changes_between_members_as_percent_of_their_mean_size": 27.0}, "ωB97M(2) against ωB97M-V": {"on_each_member's_sign": {"agree": 5, "disagree": 0}, "on_each_pair's_order": {"agree": 9, "disagree": 0, "too_close_to_tell": 1}, "mean_difference": 20.2, "mean_absolute_difference_as_percent_of_the_mean_size": 15.3, "mean_absolute_difference_in_changes_between_members_as_percent_of_their_mean_size": 28.1}, "CCSD(T) against ωB97M-V": {"on_each_member's_sign": {"agree": 5, "disagree": 0}, "on_each_pair's_order": {"agree": 9, "disagree": 0, "too_close_to_tell": 1}, "mean_difference": 24.6, "mean_absolute_difference_as_percent_of_the_mean_size": 18.6, "mean_absolute_difference_in_changes_between_members_as_percent_of_their_mean_size": 34.0}}}, {"quantity": "the length of the bond that breaks, in Å", "methods_and_checks": ["Relaxed in PBE0-D3(BJ), in the DFT code. On 33 measured gas-phase bond lengths, PBE0-D3(BJ) is off by a mean of 0.009 Å (0.5%), and passes the marks that were set beforehand."], "members": [{"member": "CuCp(NMe3) (Z = Cp)", "PBE0-D3(BJ)": 1.961}, {"member": "CuCl(NMe3) (Z = Cl)", "PBE0-D3(BJ)": 1.937}, {"member": "Cu(acac)(NMe3) (Z = acac, acetylacetonato)", "PBE0-D3(BJ)": 1.953}, {"member": "Cu(hfac)(NMe3) (Z = hfac, hexafluoroacetylacetonato)", "PBE0-D3(BJ)": 1.943}, {"member": "Cu(nacnac)(NMe3) (Z = nacnac, N,N'-dimethyl-2,4-pentanediiminato)", "PBE0-D3(BJ)": 2.047}]}]}